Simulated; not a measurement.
{"step": "CH3CNCH3* + O* → CH3NCCH2* + OH*", "face": "Cu(111)", "about": "Part of a network of reactions for the thermal atomic layer deposition of Cu on itself. The slab was cut from the crystal at rev-vdW-DF2's lattice (a = 3.608 Å), and is 6.2 Å thick, with its lowest 50% of atoms held. In rev-vdW-DF2's tests of this slab with Cl, CO and an adatom, a finer k-mesh than the energies' moved an energy of adsorption by up to 0.02 eV (1.4%), a wider cell (where the site was the same) by 0.03 eV (2.2%), and more held layers by 0.04 eV (3.0%), where the percentages are of those energies' mean size.", "method": "Plane-wave PAW DFT in our DFT code. rev-vdW-DF2 made the structures and vibrations, from starts that learned potentials proposed, and r²SCAN+rVV10, optB88-vdW and RPBE are single points on those structures. optB88-vdW is close kin to rev-vdW-DF2, so their agreement shows little, and RPBE has no dispersion, so it binds large fragments too weakly. A star marks what is adsorbed. Each fragment is alone in its cell on a clean face, where a film that grows is crowded and rough. Energies are electronic, with no zero-point energy unless they say so. The slab is Cu64, with its lowest 32 atoms held, in a cell of 0.90 nm² by 22.5 Å, with a dipole correction. Its k-mesh is 2×2 shifted for structures and 4×4 shifted for energies, which are extrapolated from a Gaussian smearing of 0.2 eV. Each energy had a search for lower electronic states. rev-vdW-DF2's also tested for a magnet, and the other methods have spin only where it found one. Wavenumbers are with the slab held still, so by the reduced mass the stretch of a bond to one of its atoms is too low, by up to about half where that atom is much the lighter. Reactants and products are each at their lowest found, and apart, from runs that aren't among those timed here. Atoms count as bonded within 1.22 times the sum of their covalent radii plus 0.1 Å, and hollows of different stacking aren't told apart.", "search": "The learned potential PET-MAD began 18 scans and 40 guesses with the bonds half made, and refined the lowest, which it also tried at 24 other places. Another learned potential climbed from 32 copies of the lowest tops. DFT tried 3 of the lowest paths, and a lower one may exist. Moves between sites and conformers are taken to be faster than the step. One calculator jumped between all these structures, which is the likely cause of any warning on its trajectory's energy.", "known_errors": ["Against 15 barriers of small molecules on Ru, Rh, Ir and NiAl, derived from measurements (three are those of functionals that match molecular beams, one of them RPBE), the mean absolute error was 0.41 eV (46% of the mean size) in rev-vdW-DF2, 0.50 (55%) in r²SCAN+rVV10, 0.35 (39%) in optB88-vdW and 0.16 (18%) in RPBE. On average rev-vdW-DF2 put the 7 from the gas 0.56 eV (77%) too low, the 5 splittings on the surface 0.29 eV (31%) too low and the 3 recombinations 0.28 eV (22%) too high. In rev-vdW-DF2, 29 differences between them of over 0.2 eV (0.87 on average) were 58% off, and 86% had the right sign. So rev-vdW-DF2 missed our pass mark (0.2 eV and 25%, with differences under 50% off and 85% right in sign). RPBE met it. Trends between faces are barely tested. No measured case had a halogen, a precursor or a large ligand, or was on Mo or a silicide.", "A random 162 steps were searched again on PET-MAD alone, about three times as hard and from another seed. In rev-vdW-DF2 its top was over 0.1 eV lower (about 14% of a typical barrier) in 24, and that much higher in 11. Only 10 of the lower ones were converged saddles that lead to the products, and those were at most 0.5 eV lower.", "As a test of the program alone, VASP made r²SCAN+rVV10 single points on the same structures for 1099 steps of smaller fragments without spin. Its barriers differed from our DFT code's by a mean 0.004 eV (0.6% of their mean size), and by at most 0.03."], "outcome": "The top is a saddle that was converged on DFT's forces, with a negative curvature along its mode. DFT relaxations from its two sides gave the structures before and after it. Those could stop at 0.05 eV/Å, so either may be a shelf and no true minimum.", "top_above_the_reactants_eV": {"rev-vdW-DF2": 0.67, "r²SCAN+rVV10": 0.68, "optB88-vdW": 0.72, "RPBE": 0.84, "range": "0.17 eV, 23% of their mean size (0.05 eV without RPBE)"}, "reaction_energy_eV": {"rev-vdW-DF2": 0.24, "r²SCAN+rVV10": 0.13, "optB88-vdW": 0.29, "RPBE": 0.47, "range": "0.34 eV, 120% of their mean size (0.16 eV without RPBE)", "signs": "agree"}, "rates": {"about": "By transition-state theory, at kT/h over the highest in free energy of the top and the two sides, with no tunnelling, diffusion or count of equivalent paths. Where two fragments meet, a constant is per site, and is to be multiplied by both coverages. The adsorbate's atoms vibrate harmonically on a rigid slab, with imaginary modes and those under 50 cm⁻¹ raised to that, which understates the entropy of what is loosely bound.", "°C": [200, 300, 400], "forward": {"rev-vdW-DF2_zero_point_change_to_the_top_eV": -0.14, "rev-vdW-DF2_prefactor_over_the_top_at_300_°C_per_s": "3.2e+11", "log10_rate_constant_per_s": {"rev-vdW-DF2": [5.9, 6.9, 7.6], "r²SCAN+rVV10": [5.8, 6.8, 7.5], "optB88-vdW": [5.3, 6.4, 7.2], "RPBE": [4.1, 5.4, 6.3], "range": [1.8, 1.5, 1.3], "range_without_RPBE": [0.6, 0.5, 0.4]}}, "backward": {"rev-vdW-DF2_zero_point_change_to_the_top_eV": -0.1, "rev-vdW-DF2_prefactor_over_the_top_at_300_°C_per_s": "2.2e+12", "log10_rate_constant_per_s": {"rev-vdW-DF2": [8.8, 9.4, 9.8], "r²SCAN+rVV10": [7.5, 8.4, 8.9], "optB88-vdW": [8.8, 9.4, 9.8], "RPBE": [9.4, 9.9, 10.3], "range": [1.9, 1.5, 1.4], "range_without_RPBE": [1.3, 1.0, 0.9]}}}, "in_rev-vdW-DF2": {"apart": {"CH3CNCH3*": "C to 2 Cu; N to 1 Cu", "O*": "O to 3 Cu", "CH3NCCH2*": "C to 1 Cu; C to 3 Cu; N to 2 Cu", "OH*": "O to 3 Cu"}, "along_the_path": {"before": {"eV_against_the_top_on_the_structures_mesh": -0.73, "parting_C1–H2_Å": 1.11, "forming_H2–O11_Å": 2.75, "bonded": "C to 1 Cu; N to 2 Cu; O to 3 Cu"}, "top": {"eV_against_the_top_on_the_structures_mesh": 0.0, "parting_C1–H2_Å": 1.45, "forming_H2–O11_Å": 1.22, "bonded": "C to 2 Cu; N to 2 Cu; O to 3 Cu"}, "after": {"eV_against_the_top_on_the_structures_mesh": -0.36, "parting_C1–H2_Å": 3.08, "forming_H2–O11_Å": 0.97, "bonded": "C to 1 Cu; N to 2 Cu; O to 3 Cu"}}, "at_the_top": {"bonds_to_the_slab_Å": {"C5–Cu(s)": [1.98, 2.33], "N6–Cu(s)": [2.04, 2.11], "O11–Cu(s)": [1.94, 2.0, 2.0]}, "own_bonds_Å": {"C1–C5": 1.42, "C5–N6": 1.35, "N6–C7": 1.47, "H2–O11": 1.22}, "bader_charge_e": -1.28, "bader_charges_e": {"C1": -0.18, "C5": 0.23, "N6": -1.11, "C7": 0.31, "O11": -1.05}, "work_function_eV": {"clean": 5.02, "with_it": 4.51}, "d_band_centre_of_the_bonded_atoms_when_clean_eV": -2.44, "largest_move_of_a_slab_atom_Å": 0.15, "wavenumbers_cm-1": "1364i 98 116 171 199 208 260 266 306 327 359 442 546 607 650 874 889 1013 1061 1119 1125 1216 1254 1327 1394 1425 1432 1438 2914 2975 2989 3013 3066", "structure_Å": "C1 0.00 0.00 2.72; H2 -0.40 1.24 2.09; H3 -1.00 -0.44 2.78; H4 0.44 0.24 3.69; C5 0.84 -0.53 1.70; N6 2.19 -0.44 1.69; C7 2.91 0.08 2.86; H8 2.73 -0.58 3.73; H9 3.98 0.10 2.64; H10 2.57 1.10 3.12; O11 -0.77 2.09 1.30; Cu(s) 0.33 -1.54 0.07; Cu(s) 1.77 0.74 -0.01; Cu(s) 2.99 -1.50 0.14; Cu(s) -2.17 2.93 0.14; Cu(s) -0.90 0.63 -0.07; Cu(s) 0.50 2.95 0.10"}}, "run_times": ["a search for a fragment's poses with the learned potential PET-MAD (74 atoms): 453 s on 16 vCPUs (AMD EPYC).", "a search for a step's saddles with the learned potential PET-MAD (75 atoms): 795 s on 16 vCPUs (Intel Xeon).", "rev-vdW-DF2 search for a saddle and its ends in our DFT code, with the learned potential PET-MAD choosing the steps (75 atoms): 837 s on 16 vCPUs (AMD EPYC).", "rev-vdW-DF2 relaxation of a slab in our DFT code (64 atoms): 33 s on 16 vCPUs (AMD EPYC).", "rev-vdW-DF2 single point on a slab in our DFT code, with a search for lower electronic states, 3 runs (64 to 75 atoms): 61 to 735 s each on 16 vCPUs (AMD EPYC, Intel Xeon).", "r²SCAN+rVV10 single point on a slab in our DFT code, with a search for lower electronic states, 2 runs (64 to 75 atoms): 156 to 160 s each on 16 vCPUs (AMD EPYC).", "optB88-vdW single point on a slab in our DFT code, with a search for lower electronic states, 2 runs (64 to 75 atoms): 51 to 102 s each on 16 vCPUs (AMD EPYC, Intel Xeon).", "RPBE single point on a slab in our DFT code, with a search for lower electronic states, 2 runs (64 to 75 atoms): 42 to 316 s each on 16 vCPUs (AMD EPYC, Intel Xeon).", "searches for saddles and their ends with a learned potential, and not DFT (75 atoms): 15 s on one shared H100.", "rev-vdW-DF2 force constants of an adsorbate by finite differences in our DFT code, 2 runs (75 atoms): 939 to 1,526 s each on 16 vCPUs (Intel Xeon)."]}